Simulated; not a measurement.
{"formula": "Ni2TaAl", "space_group": "Fm-3m", "property": "relaxed structure and ground state", "method": {"name": "PBE0", "program": "dft", "in_general": "The crystal is relaxed with density functional theory in a plane-wave PAW code, using PBE0, a hybrid functional with a quarter of exact exchange, with spin. DFT starts from a learned potential's guess (PET-MAD or PET-OMat) where that lies near the starting structure, and from the starting structure too where the guess goes far. A few collinear magnetic orders are tried wherever a moment survives, and the relaxation keeps the starting symmetry unless such an order lowers it. All this is at 0 K, for perfectly ordered crystals, without zero-point energy, spin–orbit coupling, a Hubbard U or long-range dispersion forces. Here r²SCAN relaxes each crystal first and searches its magnetic orders. PBE0 then relaxes it again on a coarser k-mesh, and its energy is corrected to the usual mesh by the change that r²SCAN shows between the two. In HSE06, where we tested it, that leaves an error of about 2 meV per atom in an insulator, and up to 20 in a metal. Where both functionals give a crystal no moments and a gap of over 0.15 eV, and r²SCAN shows that the coarser mesh displaces its structure, that is corrected in the same way.", "caveats": ["Elemental Ni's magnetic order and energy are in doubt, since its d orbitals have several states. In our tests in HSE06, a ferromagnet of lower symmetry lay 0.05 eV per atom below the cubic one that was compared."]}, "notes": ["PBE0 began from r²SCAN's result, and ran on a coarser k-mesh. Its energy is corrected to the usual mesh by the change that r²SCAN shows between the two, which in a metal leaves it uncertain by 5 to 20 meV per atom.", "Elemental Ni's magnetic order and energy are in doubt, since its d orbitals have several states. In our tests in HSE06, a ferromagnet of lower symmetry lay 0.05 eV per atom below the cubic one that was compared."], "structure": {"cell": {"a": 5.933}, "sites": [["Ni", "8c", 0.25, 0.25, 0.25], ["Ta", "4a", 0, 0, 0], ["Al", "4b", 0.5, 0.5, 0.5]], "relaxed_in": "PBE0", "starting_structure": "a calculated one from the Materials Project", "before_relaxation": {"space_group": "Fm-3m", "cell": {"a": 5.935}, "sites": [["Ni", "8c", 0.25, 0.25, 0.25], ["Ta", "4a", 0, 0, 0], ["Al", "4b", 0.5, 0.5, 0.5]]}}, "values": {"volume_Å3_per_atom": 13.05, "density_g_per_cm3": 10.35, "formation_energy_eV_per_atom": -0.498, "band_gap_eV": 0.0, "magnetic_order": "none"}, "notes_on_the_results": {"notes": ["Relaxed Ni₂TaAl: space group Fm-3m, 4 atoms in the primitive cell, 13.05 Å³ per atom, 10.35 g/cm³", "Neighbours: Ni has 4 Ta at 2.57 Å, 4 Al at 2.57 Å and 6 Ni at 2.97 Å. Ta has 8 Ni at 2.57 Å and 6 Al at 2.97 Å. Al has 8 Ni at 2.57 Å and 6 Ta at 2.97 Å.", "Formation energy: −0.498 eV per atom, from fcc Ni (space group Fm-3m, antiferromagnetic in the lowest state that our search found in PBE0, unlike the real metal), bcc Ta (space group Im-3m) and fcc Al (space group Fm-3m).", "Magnetism: no moments. No lower state with moments came from a search in r²SCAN, or from a start with high spins in PBE0.", "r²SCAN had relaxed the crystal to 13.07 Å³ per atom.", "Band gap (PBE0): none, so it is a metal."]}, "run_times": {"this_calculation": ["r²SCAN single point, 13 runs: from 3 s (4 atoms, 9×9×9 k-mesh, light settings) to 12 s (4 atoms, 16×16×16 k-mesh) on 4 vCPUs, summing to 80 s.", "r²SCAN relaxation, 2 runs (4 atoms, 5 steps): 10 s (9×9×9 k-mesh) and 11 s (16×16×16 k-mesh) on 4 vCPUs.", "PBE0 single point, 3 runs (4 atoms, 432 k-points): from 13 s to 50 s (spin-polarised) on 16 vCPUs (AMD EPYC), summing to 1.7 min.", "PBE0 relaxation (4 atoms, 432 k-points, 3 steps): 33 s on 16 vCPUs (AMD EPYC).", "Together these used 43 vCPU-minutes."]}}